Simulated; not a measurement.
{"material": "amorphous SiO₂/largely crystalline HfO₂ with an oxide layer of 75% Gd and 25% V", "family": "dipole layers between amorphous silica and largely crystalline hafnia", "design": {"dopant": "V", "codopant": "Gd", "share": 75}, "added_cations_1e14_per_cm2": {"Gd": 5.44, "V": 1.81}, "method": "Learned potentials made this structure. NEP89 quenched the two films, and PET-MAD relaxed them, and then, with every mass set to 25 u, melted the middle of the stack at 5000 K, held it at 3200 K for 4.5 ps, cooled it to 1400 K in 9 ps and then to 100 K, and relaxed it. r²SCAN in VASP at 420 eV (PAW, Γ point, dipole correction) then relaxed it for up to 12 steps, towards 0.12 eV/Å. Atoms tagged 0 stayed where the potentials put them, and those tagged 2 moved as one body. A threshold shift is the vacuum step of a blank, which is the same stack with a layer of HfO₂, less this stack's. The learned potential is poor for open 4f shells, so it melted Y in place of Gd, and only the DFT relaxation tells the two apart. There Gd is trivalent, with its 4f electrons held in the core, so their levels are left out of the gap. Our DFT code has no PAW file of Eu, Gd or Yb with 4f in the core, so VASP calculated these cells. The undoped ones are our DFT code's.", "check_against_measurements": "This method missed its check: for six elements, differences between mean shifts were 0.32 V off, where 0.25 was allowed and predicting no change gives 0.44. That supports a large change's direction, and not its size. The other quantities are unchecked. Measured with Gd alone, in other stacks: about −0.35 V from a cap of unknown dose, though +0.11 V without the gate's silicon overlayer (Caraveo-Frescas et al., Applied Physics Letters, 2012). No measured shift was compared for V.", "limits": "There is no silicon channel, gate metal or fixed charge, and the layer was put at the interface by hand. The potentials have no explicit long-range electrostatics. PET-MAD's energies favour large dipoles more than r²SCAN's do, so it probably exaggerates differences between layers. The slab's free faces can set its gap. The melt's height is fixed by an assumed volume for each oxide, which the added thickness mostly repeats.", "note": "This is one small glass. Its step scatters from glass to glass by 0.6 to 1.2 V, depending on the layer, so only the mean of many is a prediction. A state's shares are of its weight inside VASP's PAW spheres, and another division would give other shares.", "zero_of_the_shifts": "The blank only adds HfO₂ to HfO₂, which should shift nothing, yet its vacuum step lies 0.26 ± 0.05 V from that of the stack with no layer, for an unknown cause. So the zero of these shifts is unsure by about that much, and those from the blank were mostly more negative than the measured ones.", "threshold_shift_of_all_cells_V": {"mean": -0.349, "standard_error": 0.066, "cells": 128, "mean_from_the_stack_with_no_layer": -0.084}, "r2SCAN": {"vacuum_step_hafnia_less_silica_eV": -0.559, "slab_gap_eV": 2.902, "highest_filled_state_shares": {"Si": 0.0, "O": 0.95, "Hf": 0.05, "Gd": 0.0, "V": 0.0}, "lowest_empty_state_shares": {"Si": 0.0, "O": 0.18, "Hf": 0.04, "Gd": 0.02, "V": 0.76}, "threshold_shift_V": -1.219, "largest_force_left_eV_per_angstrom": 0.135, "dopants": {"Gd": {"effective_coordination_number": 5.97, "oxygen_bond_angstrom": 2.327, "share_of_its_oxygens_on_Si": 0.27, "share_of_its_oxygens_on_Hf": 0.77}, "V": {"effective_coordination_number": 3.93, "oxygen_bond_angstrom": 1.727, "share_of_its_oxygens_on_Si": 0.0, "share_of_its_oxygens_on_Hf": 0.62}}, "Si_O_Si_bridges": 44, "oxygens_on_one_Si": 8, "O_O_bonds": 0}, "structure_from_the_learned_potentials": {"cell_angstrom": [10.5, 10.5, 30.0], "elements": "Si O O Si O O O O O O O O O O Si O O O O Si O Si O Si O O O Si O O Si O Si Si O O O O O Si O O Si Si Si Si Si O O O O O O Si Si O O O Si Si Si Si O O O O O O Si Si O O O O O Hf O O Hf Hf O O O Hf Hf O Hf O Hf O O Hf O O O O O O O O O O Hf Hf O Hf O Hf Hf Hf O O Hf O O O O O O O O Hf O O O O O O Hf O O Hf O Hf Hf O Hf O Hf Hf Hf O O O O Gd O Gd Gd O O O O O O O O O O Gd O V Gd V Gd O", "tags": "0110000011001011011111110101001001100110111010111110011011000011000001101222211212122212221112222212212111211111211122111211212112221111222121221111111111111111111111", "positions_angstrom": [[5.218, 5.362, 8.25], [1.158, 6.161, 11.963], [8.045, 3.883, 9.477], [4.324, 3.213, 6.361], [1.137, 1.319, 6.176], [6.629, 0.207, 6.379], [0.399, 10.289, 8.331], [4.559, 6.758, 7.691], [2.397, 4.53, 10.213], [2.377, 0.696, 13.034], [2.836, 3.386, 5.719], [2.194, 7.564, 6.906], [0.848, 8.072, 10.134], [7.838, 1.337, 8.496], [1.6, 3.219, 9.63], [9.586, 5.988, 10.331], [4.456, 1.588, 6.489], [9.154, 9.371, 10.136], [4.905, 5.603, 15.094], [8.616, 1.561, 12.581], [5.4, 5.373, 9.831], [4.444, 9.77, 9.682], [3.67, 0.141, 10.765], [5.873, 2.549, 11.92], [0.028, 6.51, 5.758], [6.292, 6.744, 11.9], [10.154, 7.907, 7.912], [0.08, 7.023, 11.103], [5.563, 3.87, 5.485], [4.366, 4.037, 7.783], [3.041, 1.278, 11.698], [4.326, 9.26, 6.538], [7.028, 4.199, 6.186], [9.424, 4.709, 9.322], [7.256, 7.532, 16.232], [3.38, 8.829, 8.903], [7.637, 2.713, 6.395], [5.428, 8.792, 10.495], [4.687, 6.882, 17.31], [1.472, 2.885, 6.455], [3.868, 5.82, 11.91], [7.363, 9.055, 12.131], [5.106, 5.388, 16.704], [0.607, 7.782, 6.588], [2.438, 5.109, 11.733], [0.201, 0.11, 6.709], [8.894, 9.235, 11.766], [4.31, 2.213, 12.215], [9.268, 0.053, 12.624], [6.975, 1.766, 12.842], [2.091, 6.268, 15.028], [1.792, 2.91, 8.047], [9.182, 0.542, 6.398], [5.395, 5.507, 11.435], [7.746, 2.31, 9.787], [9.522, 5.233, 7.808], [6.229, 2.221, 10.37], [2.01, 2.048, 10.672], [10.381, 8.952, 9.144], [7.81, 1.194, 6.894], [5.103, 0.162, 6.931], [3.623, 8.076, 7.477], [0.047, 3.629, 9.744], [8.76, 1.922, 10.992], [5.194, 0.178, 8.538], [0.514, 9.245, 5.874], [6.644, 5.122, 7.481], [0.252, 3.848, 5.982], [9.777, 5.136, 6.22], [5.933, 8.341, 11.973], [2.159, 4.142, 12.978], [8.309, 4.967, 5.499], [9.562, 2.528, 17.457], [5.363, 8.498, 22.691], [5.364, 5.779, 22.506], [1.866, 7.034, 24.088], [1.865, 5.78, 22.506], [5.347, 4.148, 19.135], [2.433, 0.063, 14.941], [5.361, 1.778, 24.08], [7.142, 4.692, 20.886], [3.611, 0.485, 24.444], [4.481, 1.499, 18.034], [7.112, 9.616, 22.977], [0.113, 4.371, 22.994], [1.86, 3.254, 22.698], [3.508, 8.391, 18.22], [7.11, 2.926, 24.514], [8.86, 1.778, 24.082], [8.863, 3.257, 22.701], [6.013, 10.101, 16.421], [3.51, 3.287, 19.013], [7.072, 9.804, 20.893], [7.112, 8.18, 24.51], [1.856, 0.53, 22.493], [8.867, 5.785, 22.512], [8.86, 0.532, 22.493], [1.865, 8.5, 22.69], [3.798, 1.796, 20.437], [0.111, 2.925, 24.515], [5.361, 0.528, 22.492], [3.584, 9.796, 20.925], [3.613, 4.368, 22.987], [2.068, 0.537, 20.389], [9.272, 2.399, 20.08], [5.456, 5.716, 20.364], [3.614, 8.182, 24.509], [1.893, 5.874, 20.383], [10.173, 2.491, 15.607], [0.069, 3.433, 19.027], [9.009, 4.839, 18.465], [0.154, 4.641, 20.797], [5.364, 7.032, 24.089], [1.979, 9.7, 18.844], [3.479, 7.003, 19.74], [3.474, 9.152, 16.177], [7.11, 0.484, 24.449], [3.616, 5.737, 24.461], [6.54, 2.243, 16.507], [6.885, 1.406, 19.542], [0.922, 0.93, 15.723], [3.614, 9.617, 22.973], [8.978, 9.949, 18.699], [0.391, 7.299, 20.245], [7.114, 5.737, 24.467], [5.11, 9.386, 18.852], [8.864, 8.503, 22.699], [0.125, 10.093, 20.712], [8.646, 0.566, 20.353], [5.363, 3.253, 22.695], [0.121, 5.738, 24.47], [1.86, 1.778, 24.081], [3.522, 4.577, 20.842], [5.298, 0.36, 20.276], [8.516, 6.008, 16.722], [6.68, 5.04, 17.055], [0.115, 9.619, 22.975], [0.108, 0.484, 24.45], [8.866, 7.035, 24.095], [0.125, 8.729, 18.91], [7.113, 4.371, 22.992], [1.253, 3.649, 15.408], [3.611, 2.926, 24.51], [0.118, 8.181, 24.508], [6.762, 7.029, 19.65], [7.168, 8.694, 18.146], [9.136, 7.421, 18.194], [7.337, 3.242, 18.436], [0.319, 5.165, 14.147], [1.612, 2.1, 19.17], [3.988, 1.544, 15.312], [9.425, 2.416, 13.675], [1.855, 4.622, 18.792], [1.305, 8.868, 14.64], [10.127, 6.929, 15.485], [5.027, 8.654, 13.243], [5.96, 4.161, 12.15], [9.732, 7.884, 12.192], [4.001, 4.184, 17.005], [5.281, 8.041, 15.285], [9.21, 4.529, 15.474], [1.215, 7.551, 15.698], [3.389, 3.842, 14.87], [5.282, 1.163, 16.54], [8.803, 6.136, 20.262], [1.409, 7.752, 17.443]]}, "structure_after_r2SCAN": {"cell_angstrom": [10.5, 10.5, 30.0], "elements": "Si O O Si O O O O O O O O O O Si O O O O Si O Si O Si O O O Si O O Si O Si Si O O O O O Si O O Si Si Si Si Si O O O O O O Si Si O O O Si Si Si Si O O O O O O Si Si O O O O O Hf O O Hf Hf O O O Hf Hf O Hf O Hf O O Hf O O O O O O O O O O Hf Hf O Hf O Hf Hf Hf O O Hf O O O O O O O O Hf O O O O O O Hf O O Hf O Hf Hf O Hf O Hf Hf Hf O O O O Gd O Gd Gd O O O O O O O O O O Gd O V Gd V Gd O", "tags": "0110000011001011011111110101001001100110111010111110011011000011000001101222211212122212221112222212212111211111211122111211212112221111222121221111111111111111111111", "positions_angstrom": [[5.218, 5.362, 8.25], [1.177, 6.156, 11.892], [8.057, 3.885, 9.489], [4.324, 3.213, 6.361], [1.137, 1.319, 6.176], [6.629, 0.207, 6.379], [0.399, 10.289, 8.331], [4.559, 6.758, 7.691], [2.442, 4.571, 10.12], [2.298, 0.688, 12.939], [2.836, 3.386, 5.719], [2.194, 7.564, 6.906], [0.863, 8.1, 10.133], [7.838, 1.337, 8.496], [1.631, 3.242, 9.614], [9.587, 6.012, 10.308], [4.456, 1.588, 6.489], [9.138, 9.348, 10.123], [4.759, 5.333, 14.892], [8.646, 1.543, 12.499], [5.418, 5.371, 9.827], [4.473, 9.748, 9.67], [3.764, 0.115, 10.795], [5.887, 2.535, 11.918], [0.028, 6.51, 5.758], [6.304, 6.725, 11.909], [10.154, 7.907, 7.912], [0.091, 7.037, 11.087], [5.563, 3.87, 5.485], [4.366, 4.037, 7.783], [3.062, 1.262, 11.662], [4.326, 9.26, 6.538], [7.028, 4.199, 6.186], [9.437, 4.715, 9.327], [7.074, 7.275, 15.992], [3.38, 8.829, 8.903], [7.637, 2.713, 6.395], [5.489, 8.728, 10.387], [4.474, 6.623, 17.107], [1.472, 2.885, 6.455], [3.875, 5.796, 11.898], [7.341, 9.051, 12.113], [4.928, 5.132, 16.517], [0.607, 7.782, 6.588], [2.441, 5.11, 11.659], [0.201, 0.11, 6.709], [8.875, 9.209, 11.754], [4.324, 2.193, 12.256], [9.262, 0.031, 12.604], [7.017, 1.754, 12.803], [1.931, 6.1, 14.785], [1.792, 2.91, 8.047], [9.182, 0.542, 6.398], [5.406, 5.489, 11.435], [7.736, 2.312, 9.77], [9.522, 5.233, 7.808], [6.222, 2.217, 10.362], [2.102, 2.047, 10.592], [10.381, 8.952, 9.144], [7.81, 1.194, 6.894], [5.103, 0.162, 6.931], [3.623, 8.076, 7.477], [0.076, 3.656, 9.775], [8.779, 1.87, 10.917], [5.194, 0.178, 8.538], [0.514, 9.245, 5.874], [6.644, 5.122, 7.481], [0.252, 3.848, 5.982], [9.777, 5.136, 6.22], [5.924, 8.325, 11.899], [2.096, 4.025, 12.778], [8.309, 4.967, 5.499], [9.459, 2.289, 17.28], [5.127, 8.266, 22.433], [5.128, 5.547, 22.249], [1.63, 6.802, 23.831], [1.629, 5.548, 22.249], [5.097, 3.953, 18.908], [2.308, -0.183, 14.768], [5.125, 1.546, 23.822], [6.896, 4.453, 20.628], [3.375, 0.253, 24.187], [4.318, 1.268, 17.863], [6.876, 9.384, 22.719], [-0.123, 4.139, 22.736], [1.624, 3.021, 22.44], [3.291, 8.141, 18.002], [6.873, 2.694, 24.256], [8.624, 1.546, 23.825], [8.626, 3.025, 22.444], [5.857, 9.841, 16.22], [3.289, 3.057, 18.81], [6.849, 9.553, 20.641], [6.876, 7.948, 24.253], [1.62, 0.298, 22.236], [8.63, 5.553, 22.255], [8.623, 0.299, 22.236], [1.628, 8.268, 22.432], [3.579, 1.554, 20.206], [-0.126, 2.693, 24.258], [5.125, 0.296, 22.235], [3.359, 9.568, 20.685], [3.376, 4.136, 22.729], [1.847, 0.298, 20.156], [9.043, 2.154, 19.855], [5.204, 5.504, 20.131], [3.378, 7.95, 24.252], [1.67, 5.641, 20.152], [10.125, 2.285, 15.484], [-0.131, 3.208, 18.848], [8.85, 4.622, 18.255], [-0.055, 4.415, 20.578], [5.127, 6.8, 23.832], [1.78, 9.462, 18.619], [3.267, 6.753, 19.518], [3.286, 8.899, 15.98], [6.873, 0.252, 24.192], [3.38, 5.505, 24.204], [6.401, 2.026, 16.32], [6.671, 1.136, 19.322], [0.839, 0.705, 15.584], [3.377, 9.385, 22.715], [8.792, 9.732, 18.459], [0.215, 7.074, 19.973], [6.878, 5.505, 24.209], [4.859, 9.151, 18.624], [8.628, 8.271, 22.441], [-0.094, 9.846, 20.472], [8.426, 0.32, 20.116], [5.127, 3.02, 22.437], [-0.115, 5.506, 24.212], [1.623, 1.546, 23.824], [3.291, 4.34, 20.608], [5.071, 0.119, 20.039], [8.349, 5.78, 16.525], [6.511, 4.818, 16.859], [-0.122, 9.387, 22.717], [-0.128, 0.252, 24.192], [8.63, 6.803, 23.837], [-0.074, 8.51, 18.662], [6.876, 4.139, 22.734], [1.181, 3.431, 15.233], [3.374, 2.694, 24.253], [-0.119, 7.949, 24.251], [6.512, 6.787, 19.404], [6.956, 8.485, 17.915], [8.943, 7.205, 17.956], [7.134, 3.057, 18.324], [0.156, 4.893, 13.937], [1.406, 1.878, 18.981], [3.872, 1.251, 15.145], [9.507, 2.449, 13.498], [1.643, 4.387, 18.572], [1.143, 8.705, 14.361], [9.934, 6.728, 15.23], [4.914, 8.657, 13.077], [5.98, 4.144, 12.135], [9.714, 7.865, 12.171], [3.827, 3.92, 16.794], [5.101, 7.756, 15.059], [9.113, 4.286, 15.38], [1.026, 7.37, 15.435], [3.328, 3.496, 14.626], [5.151, 0.92, 16.38], [8.577, 5.954, 20.036], [1.186, 7.552, 17.193]]}, "run_times": ["melt and quench of 2 cells with the learned potential PET-MAD, 64 runs (166 atoms): 2,123 to 7,068 s each on 4 vCPUs (AMD EPYC, Intel Xeon).", "r²SCAN relaxation in VASP, 128 runs (166 atoms): 1,186 to 7,533 s each on 16 vCPUs (AMD EPYC, Intel Xeon).", "HSE06 single point in VASP, 4 runs (166 atoms): 1,596 to 2,105 s each on 16 vCPUs (AMD EPYC)."]}